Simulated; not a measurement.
{"formula": "Pd7SbTe2", "space_group": "I4/mmm", "property": "optical response and colour of a metal", "method": {"name": "r²SCAN", "program": "dft", "known_error": "In our tests on 21 metals, its reflectance near 633 nm missed the measured one by 4 percentage points in the median, but by 19 to 28 in copper, TiN and AuAl₂, and in an earlier test by 38 in VN."}, "notes": ["The spectrum is that of independent particles, without local fields or spin–orbit coupling. The free electrons' damping isn't calculated, but taken as 0.1 eV. The transitions between bands are smeared by 0.1 eV, and their lifetimes, which would smooth peaks and dips, are left out.", "A reflectance is a flat surface's at normal incidence, and the colour is that of its mirror reflection in daylight. They and ε are means over polarisations. The film is free-standing and has that mean ε, and the sunlight is AM1.5G. The sphere is far smaller than the wavelength, and a value for a range is a mean over photon energy. The dip is the lowest clear local minimum from 390 to 750 nm, and its place is only rough.", "The lowest plasmon is taken as the first energy at which ε₁ rises through zero with an ε₂ under 2, or under 5 if that zero is sharp. The strongest peak of energy loss can lie far higher. Over 8 eV ε₁ often grazes zero, so the plasmon can be many eV wide, and another zero could have counted. Its energy hasn't been tested against measurement."], "structure": {"cell": {"a": 4.273, "c": 20.304}, "sites": [["Pd", "2a", 0, 0, 0], ["Pd", "4d", 0, 0.5, 0.25], ["Pd", "8g", 0, 0.5, 0.0881], ["Sb", "2b", 0, 0, 0.5], ["Te", "4e", 0, 0, 0.1687]], "relaxed_in": "r²SCAN", "starting_structure": "a calculated one from the Alexandria database"}, "values": {"unscreened_plasma_energy_of_free_electrons_eV": 4.76, "least_unscreened_plasma_energy_over_polarisations_eV": 3.49, "polarisation_of_plasmon_and_onset": "across c", "lowest_plasmon_eV": 15.02, "interband_onset_eV": null, "reflectance_percent": {"450 nm": 35, "550 nm": 44, "633 nm": 55, "650 nm": 57}, "permittivity_at_633_nm": {"ε1": -5.0, "ε2": 8.2}, "dip_in_reflectance": {"wavelength_nm": 470, "reflectance_percent": 35}, "interband_ε2": {"0.5 eV": 63, "0.75 eV": 59, "1 eV": 35, "1.25 eV": 18, "1.5 eV": 12, "2 eV": 7.7, "3 eV": 8.4, "5 eV": 5.0}, "plasmonic_quality_−ε1/ε2_at_633_nm": 0.61, "colour_CIELAB": {"L*": 73, "a*": 6, "b*": 12, "C*": 13}, "sunlight_absorbed_by_an_opaque_piece_percent": 38, "daylight_through_a_10_nm_film_percent": 48, "width_of_hyperbolic_range_eV": 0.0, "absorption_of_a_small_sphere_in_water_um2_per_um3": {"400 to 700 nm": 26, "700 to 1350 nm": 6.2}, "mean_interband_ε2_from_800_to_2500_nm": 35}, "ground_state": {"method": "r²SCAN", "program": "dft", "energy_above_hull_meV_per_atom": 75, "magnetic_order": "none"}, "notes_on_the_results": {"notes": ["The free electrons' plasma energy is 4.76 eV (5.3 across c and 3.5 along c). The plasmon is given for light polarised across c, where the crystal conducts best. That polarisation's ε₁ first rises through zero at 2.33 eV, but with an ε₂ of 7.4 that is too damped to count as a plasmon. The lowest zero that is sharp, or has little loss, is the plasmon at 15.02 eV.", "Up to 8 eV, the mean ε₂ of the transitions between bands has local peaks of 11 at 3.8 eV and 6.4 at 5.9 eV. For light polarised across c, the ε₂ of the transitions between bands is already over 1 at 0.3 eV, the lowest energy that is looked at, so no onset is given. A clear window, in which it stays under 1 just above the plasmon, is looked for only where the plasmon lies under 5 eV.", "At 633 nm, by axis, ε is −3.5 + 7.9i across c and −8.1 + 8.7i along c. Depending on the polarisation, it reflects 50% across c and 65% along c, a contrast of 15 points.", "Between 0.5 and 5 eV, a small sphere of it in water absorbs with its most prominent peak at 4.53 eV, where its cross-section for each volume is 69 μm² per μm³ and ε is −1.5 + 6.0i for the polarisation that absorbs most. The sphere's plasmon needs ε₁ near −3.5 and a small ε₂.", "From 5.86 eV to 6.62 eV, ε₁ is negative for one polarisation and positive for another, and that is the widest of several such stretches. But to count as hyperbolic it has to be larger in size than ε₂ in both, and no such range is 0.05 eV wide. Within that stretch it comes nearest at 6.07 eV, where ε is 1.0 + 6.1i across c and −1.0 + 6.1i along c."]}, "run_times": {"this_property": ["r²SCAN single point with independent-particle optics (10 atoms, 400 k-points, 200-point k-mesh for the optics, 180 bands, k·p interpolation between the k-points): 2.0 min on 4 vCPUs (AMD EPYC)."]}}